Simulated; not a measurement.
{"formula": "CH5FO4PSc", "space_group": "P2_12_12_1", "property": "orbital make-up of the electronic states", "method": {"name": "r²SCAN+rVV10, with Löwdin's projections of the states", "program": "our DFT code", "known_error": "In our tests on 61 crystals, our DFT code and VASP agreed within 0.05 eV on a centre and 1 point on a share nine times in ten, but another choice of orbitals often changes a share by 10 to 60% of itself, and typically moves a centre by 0.1 eV, or by 0.3 for an early metal's d and 0.7 for a metal's p."}, "notes": ["Our DFT code projects the states on free atoms' orbitals, made orthogonal by Löwdin's method, and our own script averages over energy, so counts and shares are approximate.", "A shell's centre is the mean energy of the middle 80% of its filled states, over all its element's atoms, and its marks are the means around their 10% and 90% points. Its count includes its share of the bonds, so a formally empty shell has one too.", "Energies are from the valence-band top, and states are counted down to −12 eV. A shell may have gaps between its marks, so its centre is a mean and needn't be a level. Weight in a distant band can pull a mark far out, and the centre too.", "The shares of the highest filled and the lowest empty state are means over any states that are degenerate with them. Those within 0.3 eV can differ, since a flatter band nearby can outweigh that state.", "The rest of the states lies in shells that aren't named, such as most elements' outer s, or in no orbital, as between the atoms. Most metals' empty p shells aren't projected on, so their neighbours' counts and shares take in part of that weight.", "The d shell of Sc is wide enough to take in part of the neighbours' states, so its weight in the filled states can be too high.", "The remaining notes are on the crystal's structure and ground state.", "The gap in r²SCAN+rVV10 is typically 20 to 30% too narrow, by our tests."], "caution": "Some of these results are doubtful; see the notes after them.", "structure": {"cell": {"a": 7.41, "b": 8.061, "c": 8.557}, "sites": [["Sc", "4a", 0.1358, 0.2427, 0.482], ["H", "4a", 0.0311, 0.0176, 0.2425], ["H", "4a", 0.0548, 0.1864, 0.9329], ["H", "4a", 0.1823, 0.3161, 0.0606], ["H", "4a", 0.2131, 0.7789, 0.3965], ["H", "4a", 0.2413, 0.0343, 0.2175], ["C", "4a", 0.1628, 0.2782, 0.9393], ["P", "4a", 0.1098, 0.4554, 0.8235], ["O", "4a", 0.0631, 0.0356, 0.611], ["O", "4a", 0.0733, 0.4036, 0.6549], ["O", "4a", 0.1383, 0.0752, 0.2789], ["O", "4a", 0.2293, 0.4243, 0.3329], ["F", "4a", 0.121, 0.7819, 0.0873]], "relaxed_in": "r²SCAN+rVV10", "starting_structure": "a measured one from the Crystallography Open Database"}, "values": {"filled_shells": {"Sc 3d": {"electrons_per_atom": 1.1, "centre_eV": -3.46, "lower_mark_eV": -5.7, "upper_mark_eV": -0.9}, "H 1s": {"electrons_per_atom": 0.6, "centre_eV": -5.48, "lower_mark_eV": -11.6, "upper_mark_eV": -2.2}, "C 2p": {"electrons_per_atom": 3.6, "centre_eV": -3.09, "lower_mark_eV": -4.8, "upper_mark_eV": -0.6}, "P 3p": {"electrons_per_atom": 1.4, "centre_eV": -5.02, "lower_mark_eV": -11.2, "upper_mark_eV": -2.9}, "O 2p": {"electrons_per_atom": 5.0, "centre_eV": -2.5, "lower_mark_eV": -6.3, "upper_mark_eV": -0.4}, "F 2p": {"electrons_per_atom": 5.6, "centre_eV": -3.55, "lower_mark_eV": -4.7, "upper_mark_eV": -2.5}}, "shares_within_0.3_eV_of_the_valence_band_top_percent": {"O 2p": 87, "C 2p": 7, "Sc 3d": 1, "F 2p": 1, "H 1s": 1, "the rest": 3}, "shares_within_0.3_eV_of_the_conduction_band_bottom_percent": {"Sc 3d": 90, "O 2p": 3, "F 2p": 2, "P 3p": 1, "H 1s": 1, "the rest": 3}, "shares_of_the_highest_filled_state_percent": {"O 2p": 94, "F 2p": 2, "C 2p": 1, "Sc 3d": 1, "H 1s": 1, "the rest": 1}, "shares_of_the_lowest_empty_state_percent": {"Sc 3d": 94, "O 2p": 2, "H 1s": 1, "the rest": 3}}, "ground_state": {"method": "r²SCAN+rVV10", "program": "our DFT code", "energy_above_hull_meV_per_atom": 32, "magnetic_order": "none"}, "notes_on_the_results": {"notes": ["What a shell has below the lowest energy that is counted, as in the 2s bands of N, O and F, is left out, so its count can be short. That limit may run through a band here, so the marks and centres of H 1s and P 3p may depend on it."]}, "run_times": {"this_property": ["Our DFT code, r²SCAN+rVV10 single point with density of states (52 atoms, 36 k-points, 392-point k-mesh for the density of states): 2.3 min on 16 vCPUs (AMD EPYC)."]}}